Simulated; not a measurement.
{"formula": "Na2BiInS4", "space_group": "P2/m", "property": "effective masses", "method": {"name": "r²SCAN without spin–orbit coupling or phonons, as the bare bands' conductivity masses, averaged over each edge's carriers at 300 K", "program": "The DFT code and BoltzTraP2 26.3.1", "known_error": "In our tests against HSE06 with spin–orbit coupling, r²SCAN's mean masses were 8% off for the electrons of 12 semiconductors and 13% off for the holes of nine, which were mostly too light."}, "notes": ["A carrier's mass is the harmonic mean over directions.", "The distance to the next band is the least at one k-point, among the states within 0.1 eV of the edge.", "Spin–orbit coupling on its heavy atoms can change the masses markedly.", "Coordinates of k are in the reciprocal axes of the conventional cell."], "caution": "The crystal's structure or ground state is in some doubt; see the notes after the results.", "structure": {"cell": {"a": 6.843, "b": 3.931, "c": 7.07, "beta": 108.7}, "sites": [["Na", "1a", 0, 0, 0], ["Na", "1e", 0.5, 0.5, 0], ["Bi", "1f", 0, 0.5, 0.5], ["In", "1g", 0.5, 0, 0.5], ["S", "2m", 0.2602, 0, 0.7335], ["S", "2n", 0.2728, 0.5, 0.2759]], "relaxed_in": "r²SCAN", "starting_structure": "a calculated one from the Alexandria database"}, "values": {"electron_mass_mₑ": 0.31, "electron_masses_by_direction_mₑ": {"along b": 0.26, "at 4° from a": 0.31, "at 4° from the normal to the ab plane": 0.36}, "electron_density_of_states_mass_mₑ": 0.32, "effective_density_of_conduction_states_at_300_K_per_cm3": 4.5e+18, "conduction_bottom_at": "Γ", "distance_to_the_next_conduction_band_eV": 0.72, "hole_mass_mₑ": 0.99, "hole_masses_by_direction_mₑ": {"along b": 0.65, "normal to the bc plane": 0.8, "along c": 4.3}, "hole_density_of_states_mass_mₑ": 2.1, "effective_density_of_valence_states_at_300_K_per_cm3": 7.7e+19, "valence_top_at": "near k = (0.49, 0.12, −0.01)", "distance_to_the_next_valence_band_eV": 0.73}, "ground_state": {"method": "r²SCAN", "program": "dft", "energy_above_hull_meV_per_atom": 18, "magnetic_order": "none"}, "notes_on_the_results": {"notes": ["The remaining notes are on the crystal's structure and ground state.", "Spin–orbit coupling narrows the gap in r²SCAN little, if at all. In our tests on such compounds of Pb, Bi or Po, that gap was typically 20 to 30% narrower than HSE06's, which may itself be too wide."]}, "run_times": {"this_property": ["r²SCAN single point with band energies, 2 runs (8 atoms, 54 k-points): 7 s (bands at 91 k-points) and 8 s (bands at 1 k-point) on 4 vCPUs.", "r²SCAN single point with band energies, 4 runs (8 atoms, 54 k-points): from 5 s (bands at 283 k-points) to 9 s (bands at 320 k-points) on 16 vCPUs (Intel Xeon), summing to 29 s.", "BoltzTraP2, band interpolation and Boltzmann transport (8 atoms, 2 bands, 587 irreducible k-points): 8 s on 4 vCPUs (AMD EPYC).", "Together these used 9.3 vCPU-minutes."]}}